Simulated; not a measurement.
{"formula": "Ba2CuTeO6", "space_group": "I4/mmm", "property": "dielectric response", "method": {"name": "r²SCAN finite displacements for the vibrations and the Born charges, by forces and Berry phases, and HSE06 perturbation theory for the electronic permittivity, at 0 K, in its magnetic order and averaged over that order's domains", "program": "dft", "known_error": "In our tests of this method on magnetic insulators in which HSE06 gave a value, most of them with a U, the electronic permittivity was typically 5% from the measured one (12 crystals, whose mean errors reached 10%), and the static one typically 7% (15, many measured at room temperature, whose mean errors reached 21%)."}, "notes": ["Perturbation theory here doesn't take r²SCAN with spin, so the electronic permittivity is HSE06's, on the same structure.", "The indices and the reflectance, at normal incidence, hold well below the gap and above the vibrations, and the polarisability is by Clausius and Mossotti's relation. A single permittivity is a mean over directions, and the single index and the reflectance follow from the mean electronic permittivity. The principal indices are listed lowest first, and the birefringence is their spread.", "Tensors have x along a and y in the plane of a and b, and a Born tensor is that of the atom at its site's listed position, with a row for each direction of the field. An element's sites are numbered in the structure's order.", "The listed frequencies are harmonic, at Γ and transverse, with each degenerate set given once. Stability away from Γ wasn't calculated.", "The values leave out spin–orbit coupling.", "The remaining notes are on the crystal's structure and ground state.", "A real form can lie above another if it is made at high pressure or temperature. DFT can also misrank two forms, as r²SCAN puts rutile above anatase, and hcp Co above bcc.", "r²SCAN can choose the wrong magnetic order, or give one to a crystal that really has none."], "caution": "Some of these results are doubtful; see the notes after them.", "structure": {"cell": {"a": 5.588, "c": 8.729}, "sites": [["Ba", "4d", 0, 0.5, 0.25], ["Cu", "2a", 0, 0, 0], ["Te", "2b", 0, 0, 0.5], ["O", "4e", 0, 0, 0.2813], ["O", "8h", 0.2524, 0.2524, 0]], "relaxed_in": "r²SCAN", "starting_structure": "a measured one from the Crystallography Open Database"}, "values": {"static_permittivity": 16.8, "electronic_permittivity": 4.2, "ionic_permittivity": 12.6, "refractive_index": 2.05, "principal_refractive_indices": [1.98, 2.084, 2.084], "birefringence": 0.104, "reflectance_below_the_gap": 0.119, "electronic_polarisability_Å3_per_formula_unit": 16.8, "static_permittivity_tensor": [[15.9, 0, 0], [0, 15.9, 0], [0, 0, 18.8]], "electronic_permittivity_tensor": [[4.34, 0, 0], [0, 4.34, 0], [0, 0, 3.92]], "born_charges_e": [{"site": "Ba", "mean": 2.78, "tensor": [[2.74, 0, 0], [0, 2.74, 0], [0, 0, 2.86]]}, {"site": "Cu", "mean": 2.41, "tensor": [[2.86, 0, 0], [0, 2.86, 0], [0, 0, 1.49]]}, {"site": "Te", "mean": 5.62, "tensor": [[6.42, 0, 0], [0, 6.42, 0], [0, 0, 4.01]]}, {"site": "O1", "mean": -2.16, "tensor": [[-2.1, 0, 0], [0, -2.1, 0], [0, 0, -2.29]]}, {"site": "O2", "mean": -2.32, "tensor": [[-2.64, -1.02, 0], [-1.02, -2.64, 0], [0, 0, -1.66]]}], "infrared_active_frequencies_cm-1": [126, 138, 141, 230, 265, 321, 352, 584, 629], "permittivity_that_each_adds": [3.81, 1.51, 0.42, 3.33, 0.0, 0.53, 1.98, 0.88, 0.18], "other_optical_frequencies_cm-1": [51, 99, 102, 150, 221, 357, 380, 485, 559, 690], "highest_polar_longitudinal_frequency_cm-1": 712}, "ground_state": {"method": "r²SCAN", "program": "dft", "energy_above_hull_meV_per_atom": 7, "magnetic_order": "antiferromagnetic"}, "notes_on_the_results": {"notes": ["Of the 12.6 that the ions add to the mean permittivity, 3.81 comes from the vibration at 126 cm⁻¹ (kinetic energy 42% Ba, 34% O and 24% Te), 3.33 from that at 230 cm⁻¹ (57% Cu and 41% O) and 1.98 from that at 352 cm⁻¹ (58% O and 35% Te). The polar vibrations' mean frequency, weighted by what each adds and taken over inverse squares, is 172 cm⁻¹.", "The lowest optical vibration's kinetic energy is 100% O, and the highest one's 100% O.", "Where the gap without exact exchange is narrow or closed, as it is here, HSE06's electronic permittivity can be far off.", "The structure's symmetry forbids piezoelectricity.", "For comparison, the crystal was relaxed again and calculated wholly in PBEsol, with a U of 7 eV on Cu. Its volume there is 1.5% smaller. That gives a mean electronic permittivity of 5.63 and no firm static one, with the lowest vibration at 53i cm⁻¹. That relaxation, and any run in PBEsol with phonons or Berry phases, count in this record's times, but not in its values.", "The remaining notes are on the crystal's structure and ground state.", "The crystal's relaxation began in space group I4/m with 10 atoms in the primitive cell, and ended within 0.03 Å of the higher symmetry of space group I4/mmm.", "The crystal lies 7 meV per atom above another structure of this formula, one from the Materials Project in space group P-1.", "Without a U, the gap in r²SCAN of a compound with moments on an open d shell can be several times too narrow."]}, "run_times": {"this_property": ["r²SCAN finite-difference Γ-point phonons with their ground state (20 atoms, 96 k-points, spin-polarised): 30 min on 16 vCPUs (AMD EPYC).", "r²SCAN single point with Berry-phase polarisation, 19 runs (20 atoms, 245 k-points, spin-polarised): 2.7 to 7.8 min each on 16 vCPUs (AMD EPYC), summing to 89 min.", "HSE06 single point (20 atoms, 32 k-points, spin-polarised): 33 s on 16 vCPUs (AMD EPYC).", "HSE06 DFPT permittivity and Born charges with their ground state (20 atoms, 32 k-points, spin-polarised): 20 min on 32 vCPUs (AMD EPYC).", "PBEsol+U single point, 4 runs (20 atoms, spin-polarised): from 13 s (30 k-points, light settings) to 20 s (32 k-points) on 4 vCPUs (AMD EPYC), summing to 65 s.", "PBEsol+U single point (20 atoms, 240 k-points, spin-polarised): 22 s on 16 vCPUs (AMD EPYC).", "PBEsol+U search for the lowest filling of the orbitals, 2 runs (20 atoms, 8 k-points, spin-polarised, light settings): 7 to 11 s each on 4 vCPUs (AMD EPYC).", "PBEsol+U relaxation, 2 runs (20 atoms, spin-polarised): 17 s (150 k-points, 2 steps) and 28 s (72 k-points, 7 steps) on 16 vCPUs (AMD EPYC).", "PBEsol+U single point with band energies, 3 runs (20 atoms, 150 k-points, spin-polarised): from 14 s (bands at 45 k-points) to 34 s (bands at 169 k-points) on 16 vCPUs (AMD EPYC), summing to 64 s.", "PBEsol+U DFPT Γ-point phonons, permittivity and Born charges with their ground state (20 atoms, 96 k-points, 384-point k-mesh for the field's response in a reduced basis, spin-polarised): 57 min on 16 vCPUs (AMD EPYC).", "Together these used 58 vCPU-hours."]}}